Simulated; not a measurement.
{"formula": "AgAlGeO4", "space_group": "I-4", "property": "relaxed structure and formation energy", "method": {"name": "r²SCAN", "program": "dft", "known_error": "On oxides and halides in our tests, it missed measured formation enthalpies by 0.07 eV per atom and volumes by 1% on average. Its competing phases and elements may have used any of our builds. Put on one zero, their energies agreed within 0.13 meV per atom in nine of ten, but about one magnetic run in fifty ended in another state."}, "notes": ["A learned potential took the relaxation's first steps, and DFT finished it. No distortion of lower symmetry was looked for, except any that an order of spins or orbitals brings, so the crystal may be unstable against one.", "The hull is built from a list of measured and predicted phases of these elements, in the same method. Most of those were relaxed by a learned potential and then loosely by DFT, which in a few left the potential's cell as it was.", "In our tests the cohesive energies of 22 transition metals missed by 0.4 eV per atom on average, and a compound carries its elements' errors in proportion.", "The formation energy is relative to fcc Ag, fcc Al, diamond Ge and O₂ molecules.", "Our list of phases has no other structure of this formula, so none was compared.", "r²SCAN puts Cu's and Ag's filled d levels too high, so such a compound's gap is typically 0.8 to 1.5 eV too narrow, and can close."], "values": {"formation_energy_eV_per_atom": -1.964, "energy_above_hull_meV_per_atom": 63, "cohesive_energy_eV_per_atom": 5.06, "band_gap_eV": 2.17, "gap_is_direct": false, "least_direct_gap_eV": 2.56, "density_g_per_cm3": 4.5, "volume_Å3_per_atom": 14.3, "magnetic_order": "none", "dimensions_of_bonding": 3, "is_polar": false, "nearest_neighbours_Å": {"Ge–O": 1.75, "Al–O": 1.76, "Ag–O": 2.4}, "neighbours": {"Ag": "4 O at 2.40 Å [AgO₄, with angles of 99 and 133°]", "Al": "4 O at 1.76 Å [AlO₄ tetrahedron]", "Ge": "4 O at 1.75 Å [GeO₄ tetrahedron]", "O": "1 Ge at 1.75 Å, 1 Al at 1.76 Å (Ge–O–Al 132°) and 1 Ag at 2.40 Å"}, "shortest_distances_of_other_pairs_Å": {"Ag–Ge": 3.2, "Al–Ge": 3.2, "Ag–Al": 3.58}, "lowest_mixture_of_other_formulas": [{"formula": "AgAlO2", "space_group": "P6_3/mmc", "share_of_atoms": 0.571, "formation_energy_eV_per_atom": -2.182, "structure_is_from": "the Materials Project"}, {"formula": "GeO2", "space_group": "P4_2/mnm", "share_of_atoms": 0.429, "formation_energy_eV_per_atom": -1.818, "structure_is_from": "the Materials Project"}], "energy_above_that_mixture_meV_per_atom": 63}, "structure": {"cell": {"a": 5.059, "c": 7.82}, "sites": [["Ag", "2a", 0, 0, 0], ["Al", "2b", 0, 0, 0.5], ["Ge", "2c", 0, 0.5, 0.25], ["O", "8g", 0.1417, 0.2533, 0.3764]], "relaxed_in": "r²SCAN", "before_relaxation": {"source": "a calculated one from the Alexandria database", "space_group": "I-4", "cell": {"a": 5.119, "c": 7.941}, "sites": [["Ag", "2a", 0, 0, 0], ["Al", "2b", 0, 0, 0.5], ["Ge", "2c", 0, 0.5, 0.25], ["O", "8g", 0.14, 0.2534, 0.3769]]}}, "notes_on_the_results": {"notes": ["Through its 4 O, Ag shares corners with 4 Al and 4 Ge. Through its 4 O, Al shares corners with 4 Ag and 4 Ge. Through its 4 O, Ge shares corners with 4 Ag and 4 Al.", "No moments survive from a start with parallel spins.", "The band gap is indirect, from a point near k = (0.05, 0.63, 0.03) to Γ. The least direct gap lies at Γ. Here k is in the reciprocal axes of the conventional cell."]}, "run_times": {"relaxation_and_ground_state": ["The learned potential PET-MAD, first guess at the structure, which DFT may not use (7 atoms): 11 s on 4 vCPUs (AMD EPYC).", "r²SCAN single point, 2 runs (7 atoms): 10 s (432 k-points) and 11 s (5×5×5 k-mesh, spin-polarised) on 4 vCPUs (AMD EPYC).", "r²SCAN relaxation (7 atoms, 5×5×5 k-mesh, 4 steps): 6 s on 4 vCPUs (AMD EPYC).", "r²SCAN single point with band energies, 3 runs (7 atoms, 5×5×5 k-mesh): from 9 s (bands at 26 k-points) to 11 s (bands at 79 k-points) on 4 vCPUs (AMD EPYC), summing to 30 s.", "Together these used 4.5 vCPU-minutes."]}}